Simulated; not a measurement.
{"formula": "PtSnS", "space_group": "P2_13", "property": "band gap under pressure", "method": {"name": "r²SCAN, from cells of slightly less and more volume with the shape and atoms relaxed, at 0 K", "program": "dft", "known_error": "In our tests of r²SCAN on nine mostly stiff crystals without moments, the gap's dE/d ln V was on average 1.0 eV from the measured one and its dE/dP 7 meV per GPa, though a soft crystal's error per GPa can be many times that."}, "notes": ["The slopes leave out spin–orbit coupling, which can change them."], "structure": {"cell": {"a": 6.163}, "sites": [["Pt", "4a", 0.0102, 0.0102, 0.0102], ["Sn", "4a", 0.3808, 0.3808, 0.3808], ["S", "4a", 0.6187, 0.6187, 0.6187]], "relaxed_in": "r²SCAN", "starting_structure": "a calculated one from the Materials Project"}, "values": {"gap_slope_with_pressure_meV_per_GPa": 9.8, "gap_slope_with_log_volume_eV": -1.22, "least_direct_gap_slope_with_log_volume_eV": -1.1, "hydrostatic_bulk_modulus_GPa": 124}, "ground_state": {"method": "r²SCAN", "program": "dft", "energy_above_hull_meV_per_atom": 0, "band_gap_eV": 0.87, "band_gap_with_spin_orbit_eV": 0.84, "magnetic_order": "none"}, "notes_on_the_results": {"notes": ["With 2% less and more volume (steps of 0.02 in ln V), and the shape and atoms relaxed, the pressure changes by +2.61 and −2.36 GPa, which is a bulk modulus of 124 GPa.", "The r²SCAN gap changes by +25 meV when squeezed and by −24 meV when stretched, so dE/d ln V is −1.22 eV and dE/dP is 9.8 meV per GPa.", "The least direct gap changes by +22 meV when squeezed and by −22 meV when stretched, so its dE/d ln V is −1.10 eV and its dE/dP is 8.9 meV per GPa.", "The remaining notes are on the crystal's structure and ground state.", "At its size, the gap in r²SCAN is typically 20 to 40% too narrow, by our tests, and can be under half the real one."]}, "run_times": {"this_property": ["r²SCAN relaxation in a fixed cell, 3 runs (12 atoms, 250 k-points): from 12 s (3 steps) to 14 s (4 steps) on 16 vCPUs (AMD EPYC), summing to 39 s.", "r²SCAN single point with band energies, 3 runs (12 atoms, 5×5×5 k-mesh, bands at 34 k-points): 14 to 20 s each on 4 vCPUs (AMD EPYC), summing to 48 s.", "Together these used 14 vCPU-minutes."]}}